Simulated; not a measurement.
{"property": "capture of carriers at a defect's level", "host": "α-Al₂O₃", "formula": "Al2O3", "space_group": "R-3c", "defect": "Mg on a site of Al next to Mg on a site of Al", "symbol": "Mg_Al–Mg_Al", "level": "(+1/0)", "series": ["Capture at the levels of Mg_Al–Mg_Al in α-Al₂O₃", "Capture at the (+1/0) level of Mg_Al in α-Al₂O₃, alone and with a neighbouring defect"], "method": "Every value is calculated by DFT, and not measured, in our plane-wave PAW DFT code. Each is under its method's name: the screened hybrid HSE06; DD-r²SCAN, which is r²SCAN with a share of 1/ε∞ = 0.322 of unscreened exact exchange; the middle-range hybrid HISS; or plain r²SCAN, whose gap is too narrow. The cell has 190 sites, on r²SCAN's lattice, with one mean-value k-point and smooth cutoffs centred on 510 eV (HSE06 and HISS) and 540 eV (DD-r²SCAN and r²SCAN). Each charge's start came from a search of many sites, shapes and spins in r²SCAN and HSE06, on an earlier build. HSE06 relaxed those starts. To find two states that a downhill path joins, one charge's structure is then given the other charge and relaxed. Each method relaxed both states at those spins, and followed each along the line through the minima, with closed shells kept unpolarised. Lower electronic states were searched for at both minima's structures, and not at the other points. The points take a looser SCF tolerance than the default, which moved a test's energy by under 0.2 meV. Where the carrier leaves its orbital on the defect, the difference of the two curves is extended as a straight line. Levels have Kumagai and Oba's correction (Phys. Rev. B 89, 195205), and count from that method's own band edges. The ions beyond the cell are added, as a second vibration that a point charge displaces, to the relaxation energies, Huang–Rhys factors, light, barriers and cross-sections. Cross-sections follow Alkauskas, Yan and Van de Walle (Phys. Rev. B 90, 075202), on each method's anharmonic curves. All take HSE06's electron–phonon coupling with the bands within 26 meV of the edge, uncorrected for the cell's charge, and a point charge's Sommerfeld factor at HSE06's harmonic mean mass. That analysis is by our own code. There is no spin–orbit coupling, dispersion term, vibrational entropy or narrowing of the gap by vibrations.", "lab_check": {"result": "This kind missed most of the marks that were set before it was compared with measurements. Only its levels passed. The figures are HSE06's, mostly for Si, Ge and GaN, and no gate oxide or silicon nitride was checked.", "levels": "Passed in HSE06 and DD-r²SCAN, and missed in the other two. 55 of 57 were found, and missed by 0.13 eV on average (10% of the gap), and by up to 0.67. DD-r²SCAN's missed by 0.13, HISS's by 0.18 and r²SCAN's by 0.28. Differences within a host missed by 0.14 eV, which is 90% of their mean size, though those over 0.2 eV had the right sign in 93% of pairs. The only three in oxides (Ga₂O₃ and ZnO) were all about 0.4 eV too shallow (34 to 71% of their depth). HSE06's gaps of GaN and AlN are 8% too narrow, and the other hybrids' 5 to 16% too wide. Oxides' gaps may be further off.", "relaxation_energies": "Missed. 20 were too large by 0.17 eV on average (53% of the measured mean), as an offset and not a factor, and the other hybrids' were larger still. In GaN about 0.07 eV of that comes from how the measured ones are defined. Changes within a host were good to 28%, and those over 0.1 eV had the right sign in 96% of pairs. Ten phonon energies were 37% too low, largely as they leave out the ions beyond the cell.", "light": "Missed. All 16 energies were too low, by 0.45 eV on average (17%; DD-r²SCAN's missed by 12% and HISS's by 11%) and by up to 1.3 in ZnO, though changes over 0.2 eV within a host all had the right sign. Ten widths in GaN were within 11% on average, but their order was unreliable.", "cross_sections": "Missed badly. 30 of 44 got a value. The 16 that release under three times their relaxation energy were off by a median factor of 10, and by up to 10⁵. The other 14 were off by a median factor of about 6,000, and by up to 10¹⁰ or more, nearly all too low, as were all 7 at attractive centres.", "barriers": "Missed. The cross-sections' own had a value for only 11, which missed by 0.02 eV on average, or as much as their size. Of the 16 classical barriers on the curves, 8 were under 0.1 eV, and the rest were 0.12 to 2.3 eV. So a high barrier or a small cross-section here doesn't show that the real capture is slow."}, "known_error": "A random sample, of 69 levels of 25 defects, was repeated in HSE06 in a cell about twice as large, at one k-point. In gaps over 2 eV the levels moved by 0.3% of the gap on average, the relaxation energies by 1.5% of their mean and the barriers by 5% of theirs. In narrower gaps those were 1.3%, 7% and 27%, the last mostly in a few cases. Cross-sections typically moved under twofold, but at worst by over 10⁵ (in Ge). By the later, fuller set of those repeats, about one in nine distances between the minima, and one in seven Huang–Rhys factors, moved by 10% or more. Searching 26 crossings in all coordinates changed their barriers by about 20% of their mean, and lowered 5 by over 0.1 eV. In a small cell, VASP's HSE06 repeated 172 sums of the two relaxation energies to 0.3% of their mean in the wider gaps, and to 0.5% in the narrower. In one more it ended in another electronic state, and was 55% higher. A barrier that rests on an extended curve is rough. Searching 61 defects again, with three times the random moves, found a lower state at 7 of their 183 stable charges (4%).", "definitions": "Q is the mass-weighted distance along the straight line from the higher charge's minimum (x = 0) to the lower's (x = 1). A charge's relaxation energy is its energy at the other's structure above its own minimum. Its phonon energy is from the cell's curvature along Q about that minimum, and its Huang–Rhys factor counts the phonons in its relaxation. A barrier on the curves is the least classical energy at which the two states meet, with the carrier at its band's edge. Tunnelling or a crossing off the line can make a real activation energy far lower, and a repulsive centre's field adds to it. Marcus's is (released − λ)²/4λ, for the mean relaxation energy λ, where the two are within twofold. A capture is inverted if it releases more than the final charge's relaxation energy. Light's energies are vertical ones, between the level and that band's edge. They're given where they lie in the gap and both charges keep the carrier on the defect, and don't show that it glows. A width is at half height, for a Gaussian. It takes one vibration along the line for all those in the cell, and so is narrower than they would give wherever soft and stiff ones both take part. A cross-section is for direct capture by many phonons alone, into one final structure, and is the coefficient over √(3kT/m), with the density-of-states mass. It leaves out capture through excited or hydrogen-like states, other vibrations, Auger capture and light, so a real one can be far larger. The carrier is taken to be in its band, though many oxides trap holes by themselves. A host's atom between the sites, with an empty site beside it, has sometimes just swung aside by about 1 Å, with its bonds whole. A small v is a vacancy.", "notes_with_values_in_HSE06_unless_they_name_another_method": ["Some of these results are doubtful; see the notes after them."], "band_gap_eV": {"HSE06": 8.11, "DD-r²SCAN": 10.15, "HISS": 9.45, "r²SCAN": 7.15}, "level_above_valence_band_eV": {"HSE06": 0.19, "DD-r²SCAN": 1.15, "HISS": 0.61}, "distance_between_the_minima_u½Å": {"HSE06": 1.59, "DD-r²SCAN": 1.86, "HISS": 1.85}, "longest_move_of_an_atom_Å": {"HSE06": 0.14, "DD-r²SCAN": 0.17, "HISS": 0.17}, "part_of_each_relaxation_energy_from_ions_beyond_the_cell_eV": 0.39, "states": [{"charge": 1, "net_spin_μB": 3, "structure_in_HSE06": "One Mg lies on a 6-fold site of Al, with 6 O at 1.94 to 2.18 Å. One Mg lies on a 6-fold site of Al, with 6 O at 1.89 to 2.28 Å. Those two atoms are 2.95 Å apart.", "relaxation_is_a_rough_one_from_an_extended_curve_in": "HSE06, DD-r²SCAN and HISS", "relaxation_energy_eV": {"HSE06": 1.04, "DD-r²SCAN": 1.45, "HISS": 1.39}, "phonon_energy_meV": {"HSE06": 48, "DD-r²SCAN": 53, "HISS": 53}, "Huang_Rhys_factor": {"HSE06": 17.0, "DD-r²SCAN": 23.0, "HISS": 22.0}}, {"charge": 0, "net_spin_μB": 2, "structure_in_HSE06": "One Mg lies on a 6-fold site of Al, with 6 O at 1.90 to 2.25 Å. One Mg lies on a 6-fold site of Al, with 6 O at 1.90 to 2.25 Å. Those two atoms are 3.00 Å apart.", "relaxation_energy_eV": {"HSE06": 1.34, "DD-r²SCAN": 1.75, "HISS": 1.75}, "phonon_energy_meV": {"HSE06": 61, "DD-r²SCAN": 62, "HISS": 62}, "Huang_Rhys_factor": {"HSE06": 19.0, "DD-r²SCAN": 26.0, "HISS": 26.0}}], "electron_capture": {"reaction": "Mg_Al–Mg_Al(+1) + e⁻ → Mg_Al–Mg_Al(0)", "centre": "attractive", "energy_released_eV": {"HSE06": 7.93, "DD-r²SCAN": 9.0, "HISS": 8.84}, "barrier_rests_on_an_extended_curve_in": "HSE06, DD-r²SCAN and HISS", "barrier_on_the_curves_eV": {"HSE06": "over 2.5", "DD-r²SCAN": "over 2.5", "HISS": "over 2.5"}, "Marcus's_barrier_eV": {"HSE06": "over 2.5", "DD-r²SCAN": "over 2.5", "HISS": "over 2.5"}, "emitted_light_eV": {"HSE06": 6.58, "DD-r²SCAN": 7.24, "HISS": 7.09}, "its_width_at_0_K_eV": {"DD-r²SCAN": 0.8, "HISS": 0.81}, "doubts_on_the_cross_section": "In HSE06 the capture releases over three times its relaxation energy, where one vibration gives far too little, and other routes usually take over. The coupling was taken at a minimum beyond the stretch over which the curves follow one orbital, so it may be another orbital's. An attractive centre often captures much faster through its hydrogen-like states.", "direct_multiphonon_cross_section_at_300_K_cm²": {"HSE06": "under 1e-24", "DD-r²SCAN": "under 1e-24", "HISS": "under 1e-24"}, "in_HSE06": {"coupling_eV_per_u½Å": 0.025, "coupling_taken_at": "Mg_Al–Mg_Al(+1)", "Sommerfeld_factor_at_300_K": 10.0}}, "hole_capture": {"reaction": "Mg_Al–Mg_Al(0) + h⁺ → Mg_Al–Mg_Al(+1)", "centre": "neutral", "energy_released_eV": {"HSE06": 0.19, "DD-r²SCAN": 1.15, "HISS": 0.61}, "barrier_rests_on_an_extended_curve_in": "HSE06 and DD-r²SCAN", "barrier_on_the_curves_eV": {"DD-r²SCAN": 0.02}, "Marcus's_barrier_eV": {"HSE06": 0.21, "DD-r²SCAN": 0.03, "HISS": 0.15}, "absorbed_light_that_frees_the_carrier_eV": {"HSE06": 1.53, "DD-r²SCAN": 2.9, "HISS": 2.36}, "doubts_on_the_cross_section": "The coupling was taken at a minimum beyond the stretch over which the curves follow one orbital, so it may be another orbital's.", "direct_multiphonon_cross_section_at_300_K_cm²": {"HSE06": 1.4e-17, "DD-r²SCAN": 6.3e-15, "HISS": 1.4e-16}, "its_range_among_the_hybrids_in_decades": 2.7, "in_HSE06": {"coupling_eV_per_u½Å": 0.035, "coupling_taken_at": "Mg_Al–Mg_Al(+1)", "Sommerfeld_factor_at_300_K": 1.0, "coefficient_at_300_K_cm³_per_s": 1.1e-10, "cross_section_cm²": {"150 K": 4.6e-18, "450 K": 3.9e-17}, "its_activation_energy_near_300_K_eV": 0.06}}, "agreement_between_methods": {"the_level_lies": {"in the gap's lower half": "HSE06, DD-r²SCAN and HISS"}, "the_lower_barrier_on_the_curves_is": {"the hole's": "HSE06, DD-r²SCAN and HISS"}, "the_electron's_capture_is": {"inverted": "HSE06, DD-r²SCAN and HISS"}, "the_hole's_capture_is": {"not inverted": "HSE06, DD-r²SCAN and HISS"}, "range_of_λ_among_the_hybrids_as_percent_of_its_mean": 28}, "atoms_in_HSE06": {"orbital_that_takes_the_carrier": "By Löwdin's projections at x = 0.5 and one k-point, which can make like atoms differ, it has 45% on O4 (mostly p), 8% on O13 (mostly p), 8% on O14 (mostly p), 7% on O12 (mostly p) and 6% on O11 (mostly p), and 14% on the half of the atoms that is furthest from the defect.", "bonds_and_near_distances_that_change_most_Å_from_+1_to_0": ["Al1–O4 2.189 → 1.934", "O13–Al4 2.087 → 1.957", "O11–Al3 2.151 → 2.036", "O4–O11 2.61 → 2.72", "Al2–O16 1.860 → 1.956", "Al1–O15 1.784 → 1.860", "O7–Mg1 2.177 → 2.252"], "columns": "atom | place at x = 0, in Å from the defect's middle | move to x = 1, in Å | moments at x = 0 and 1, in μB | Bader charges likewise", "nearest_atoms": ["Mg1 | -1.25 -0.74 -0.27 | -0.03 -0.05 -0.07 | 0.03 0.02 | 1.74 1.74", "Mg2 | 1.25 0.74 0.27 | -0.01 0.00 -0.01 | 0.02 0.02 | 1.74 1.74", "O1 | 1.96 2.29 1.08 | 0.00 0.00 0.00 | 0.01 0.01 | -1.71 -1.72", "O2 | 2.13 -0.81 1.04 | 0.00 0.00 0.00 | 0.03 0.03 | -1.70 -1.70", "O3 | -2.17 0.74 -1.11 | 0.01 0.01 0.00 | 0.03 0.03 | -1.69 -1.70", "O4 | -2.05 -2.26 -1.23 | 0.06 -0.08 0.08 | 0.63 0.01 | -1.15 -1.72", "O5 | 0.45 -0.71 -1.30 | 0.02 0.01 0.00 | 0.66 0.67 | -1.12 -1.11", "O6 | -2.69 -0.66 1.13 | -0.01 -0.01 0.00 | 0.04 0.04 | -1.68 -1.69", "O7 | -0.51 0.64 1.24 | -0.01 0.00 -0.01 | 0.65 0.67 | -1.13 -1.11", "O8 | -0.47 -2.00 1.09 | -0.01 0.01 0.01 | 0.01 0.01 | -1.71 -1.71", "O9 | 0.43 1.93 -1.16 | 0.01 0.01 0.00 | 0.01 0.01 | -1.71 -1.71", "O10 | 2.65 0.61 -1.20 | 0.01 0.01 0.00 | 0.04 0.04 | -1.69 -1.69", "Al1 | -1.12 -3.52 0.29 | -0.10 0.06 -0.08 | 0.01 0.00 | 2.58 2.59", "Al2 | -3.72 -2.08 -2.04 | 0.12 -0.03 0.07 | 0.01 0.00 | 2.59 2.59", "O11 | -0.34 -2.07 -3.19 | 0.06 -0.01 -0.07 | 0.21 0.12 | -1.55 -1.63", "O12 | -2.86 -0.83 -3.25 | 0.01 0.01 -0.02 | 0.07 0.00 | -1.67 -1.72", "O13 | -2.83 -3.51 0.98 | -0.04 -0.06 0.08 | 0.07 0.00 | -1.67 -1.73", "O14 | -1.93 -4.71 -1.11 | 0.00 -0.07 0.00 | 0.05 0.00 | -1.69 -1.72", "O15 | -0.26 -4.88 1.07 | -0.03 0.04 -0.02 | 0.00 0.00 | -1.73 -1.73", "O16 | -5.07 -2.10 -3.31 | 0.03 0.01 0.02 | 0.00 0.00 | -1.73 -1.73", "Al3 | 1.23 -2.07 -4.66 | -0.03 0.00 0.01 | 0.00 0.00 | 2.58 2.59", "Al4 | -3.59 -4.85 2.38 | 0.00 0.02 -0.01 | 0.00 0.00 | 2.59 2.59"]}, "curves_in_HSE06": {"columns": "x | Q in u½Å | the cell's energy in eV above its own minimum, of Mg_Al–Mg_Al(+1) | of Mg_Al–Mg_Al(0). Brackets mark a point that the curve leaves out, as one charge's electrons are changing their state there or before it, and a dash one that wasn't obtained.", "points": ["-1.79 | -2.85 | 2.602 | –", "-1.33 | -2.11 | 1.405 | –", "-0.89 | -1.41 | 0.611 | –", "-0.47 | -0.75 | 0.166 | (1.336)", "0.00 | 0.00 | 0.000 | (0.949)", "0.25 | 0.40 | 0.041 | 0.583", "0.50 | 0.79 | 0.147 | 0.267", "0.75 | 1.19 | (0.260) | 0.069", "1.00 | 1.59 | (0.284) | 0.000", "1.36 | 2.16 | (0.433) | 0.154", "1.70 | 2.71 | (0.880) | 0.622", "2.03 | 3.23 | (1.662) | 1.428", "2.36 | 3.74 | (2.845) | 2.637"]}, "host_crystal": {"primitive_cell_Å": ["-4.7596 0.0000 0.0000", "2.3798 -4.1219 0.0000", "-2.3798 1.3740 4.3321"], "supercell_matrix": [[-2, -3, -1], [0, 2, -1], [3, 0, -1]], "nearest_image_Å": 12.7, "means_over_directions_in_r²SCAN": {"optical_permittivity": 3.1, "static_permittivity": 10.1, "mean_longitudinal_optical_phonon_meV": 108}, "masses_of_one_band_and_valley_in_HSE06": {"electron": {"density_of_states": 0.38, "harmonic_mean": 0.38}, "hole": {"density_of_states": 2.1, "harmonic_mean": 0.9}}}, "notes_on_the_results": {"notes_with_values_in_HSE06_unless_they_name_another_method": ["In the search for starts Mg_Al–Mg_Al(+1) had another spin within 0.1 eV, so its spin is undecided.", "In HSE06 the carrier changes its orbital on the defect between the minima. The curves keep to one orbital, so barriers beyond that change are less sure.", "In r²SCAN a carrier spread over the cell on relaxing, so there are no values."]}, "run_times": ["HSE06 relaxation and search for lower electronic states in our DFT code, 3 runs (190 atoms): 27 to 38 s each on one H100.", "HSE06 in our DFT code: both charges' relaxations, the points of both curves, and the searches for lower electronic states (190 atoms): 191 s on one H100.", "HSE06 relaxation of the perfect supercell, and band edges in the primitive cell, in our DFT code (190 atoms): 22 s on one H200.", "HSE06 electron–phonon couplings with the band edges in our DFT code (190 atoms): 79 s on one H100.", "DD-r²SCAN in our DFT code: both charges' relaxations, the points of both curves, and the searches for lower electronic states (190 atoms): 312 s on one H100.", "DD-r²SCAN relaxation of the perfect supercell, and band edges in the primitive cell, in our DFT code (190 atoms): 14 s on one H200.", "HISS in our DFT code: both charges' relaxations, the points of both curves, and the searches for lower electronic states (190 atoms): 257 s on one H100.", "HISS relaxation of the perfect supercell, and band edges in the primitive cell, in our DFT code (190 atoms): 28 s on one H200.", "r²SCAN in our DFT code: both charges' relaxations, the points of both curves, and the searches for lower electronic states (190 atoms): 869 s on 32 vCPUs (Intel Xeon Platinum 8488C).", "r²SCAN relaxation of the perfect supercell, and band edges in the primitive cell, in our DFT code (190 atoms): 12 s on 32 vCPUs (AMD EPYC)."]}